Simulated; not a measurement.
{"formula": "SrPu(BO3)2", "space_group": "R-3", "property": "band gap", "method": {"name": "HSE06, without phonons or spin–orbit coupling", "program": "dft", "known_error": "We have no test on such magnets, and in our tests on four magnetic dioxides of actinides HSE06 missed the measured gap by 0.3 eV on average."}, "notes": ["Spin–orbit coupling, which is left out, splits a partly filled f shell, and may change this gap markedly.", "The remaining notes are on the crystal's structure and ground state.", "A partly filled 5f shell has several states in r²SCAN, and a calculation can end in one that is up to 0.1 eV per atom above the lowest, with another gap and another ranking of the magnetic orders.", "r²SCAN puts the filled 5f levels of plutonium too high and the empty ones too low, so the real gap may be much wider than r²SCAN's, as it was by 1.5 to 2 eV in our tests of three dioxides.", "r²SCAN can choose the wrong magnetic order, or give one to a crystal that really has none."], "caution": "The crystal's structure or ground state is in some doubt; see the notes after the results.", "values": {"band_gap_eV": 3.12, "gap_type": "direct", "valence_top_at": "Γ", "conduction_bottom_at": "Γ", "least_direct_gap_eV": 3.12, "band_gap_with_spin_orbit_eV": null}, "structure": {"cell": {"a": 5.089, "c": 17.718}, "sites": [["Sr", "3a", 0, 0, 0], ["Pu", "3b", 0, 0, 0.5], ["B", "6c", 0, 0, 0.2439], ["O", "18f", 0.0316, 0.285, 0.2444]], "relaxed_in": "r²SCAN", "starting_structure": "a calculated one from the Alexandria database"}, "ground_state": {"method": "r²SCAN", "program": "dft", "energy_above_hull_meV_per_atom": 53, "band_gap_eV": 1.25, "band_gap_with_spin_orbit_eV": 1.31, "magnetic_order": "ferromagnetic", "kind_of_order_is_decided_in_this_method": false}, "notes_on_the_results": {"notes": ["Both edges belong to the majority spin.", "HSE06 with spin–orbit coupling isn't set up here for magnets. The change that the coupling makes in r²SCAN would leave a gap of 3.19 eV, but what it does to this partly filled shell there needn't hold in HSE06.", "The remaining notes are on the crystal's structure and ground state.", "The ground state's moments on plutonium are the spins alone, without the orbital moments that spin–orbit coupling brings. The real moments on plutonium, and their order, may be quite different, or they may vanish.", "The magnetic order is undecided, since the lowest states are too close to rank with confidence."]}, "run_times": {"this_property": ["HSE06 single point with band energies, 2 runs (10 atoms, 4×4×4 k-mesh, bands at 2 k-points, spin-polarised): 1.8 to 1.9 min each on 16 vCPUs (Intel Xeon).", "PBEsol+U single point, 2 runs (10 atoms, 25 k-points, spin-polarised): 7 to 9 s each on 4 vCPUs (Intel Xeon).", "PBEsol+U search for the lowest filling of the orbitals (10 atoms, 25 k-points, spin-polarised, light settings): 97 s on 4 vCPUs (Intel Xeon).", "Together these used 66 vCPU-minutes."]}}